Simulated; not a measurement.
{"formula": "In2SiF8", "space_group": "C2/m", "property": "spin–orbit splittings at the band edges", "method": {"name": "r²SCAN with spin–orbit coupling", "program": "dft", "known_error": "In our tests on 11 semiconductors with no atom heavier than tellurium, r²SCAN's split-off energies were typically 5% under the measured ones (in Carrier and Wei, arXiv:cond-mat/0403409), while its gaps are usually too narrow, and its spin splittings have had only one test against measurement (Sakano et al., arXiv:1205.3005)."}, "notes": ["The bands, and so the gap, were made self-consistent with spin–orbit coupling, with no atom moved.", "The crystal has an inversion, which with time reversal keeps every level twofold, so no band's spins are split.", "Coordinates of k are in the reciprocal axes of the conventional cell.", "The remaining notes are on the crystal's structure and ground state.", "The gap of a halide in r²SCAN+rVV10 is typically 25 to 35% too narrow, by our tests."], "structure": {"cell": {"a": 10.659, "b": 4.746, "c": 6.274, "beta": 94.14}, "sites": [["In", "4i", 0.1226, 0, 0.48], ["Si", "2a", 0, 0, 0], ["F", "4i", 0.1287, 0, 0.848], ["F", "4i", 0.3122, 0, 0.4648], ["F", "8j", 0.0715, 0.2428, 0.1621]], "relaxed_in": "r²SCAN+rVV10", "starting_structure": "a calculated one from the Alexandria database"}, "values": {"r²SCAN_gap_without_the_coupling_eV": 2.5, "r²SCAN_gap_with_the_coupling_eV": 2.5, "valence_top_at": "near k = (0.04, 0.54, −0.5)", "conduction_bottom_at": "zone-boundary point k = (1, 0, 0)", "valence_spin_splitting_meV": 0, "valence_spin_splitting_coefficient_α_eV_Å": 0, "conduction_spin_splitting_meV": 0, "conduction_spin_splitting_coefficient_α_eV_Å": 0}, "ground_state": {"method": "r²SCAN+rVV10", "program": "dft", "energy_above_hull_meV_per_atom": 82, "magnetic_order": "none"}, "notes_on_the_results": {"notes": ["Without the coupling, neither edge is a threefold level that lies clear of the other bands, so no split-off energy is given."]}, "run_times": {"this_property": ["r²SCAN single point, 2 runs (11 atoms): 7 s (60 k-points) and 15 s (240 k-points) on 4 vCPUs (AMD EPYC).", "r²SCAN single point with band energies, 2 runs (11 atoms, 60 k-points): 9 s (bands at 37 k-points) and 15 s (bands at 112 k-points) on 4 vCPUs (AMD EPYC).", "r²SCAN+SOC single point with band energies (11 atoms, 60 k-points, with a search for the band edges over many further k-points): 11 s on 16 vCPUs (AMD EPYC).", "Together these used 6.0 vCPU-minutes."]}}